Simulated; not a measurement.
{"formula": "Au3Sn2Ge", "space_group": "Cmc2_1", "property": "Mössbauer parameters", "of": {"nucleus": "197Au"}, "method": {"name": "r²SCAN", "program": "dft", "known_error": "Those of linear gold(I) were 11 to 38% too small, and those of square-planar gold(III) up to 1.9 mm/s off, most of all where the measured one is near zero."}, "notes": ["Spin–orbit coupling is left out, which can move the gradients at and beside Au and Sn. In our tests it moved some heavy elements' by next to nothing, and Bi's in Bi₂Se₃ by over half.", "The line was fitted to shifts from −1.47 to +2.45 mm/s, so one outside that range may be further off."], "caution": "The crystal's structure or ground state is in some doubt; see the notes after the results.", "structure": {"cell": {"a": 11.293, "b": 8.631, "c": 5.506}, "sites": [["Au", "4a", 0, 0.0697, 0], ["Au", "8b", 0.1422, 0.4335, 0.4887], ["Sn", "8b", 0.1764, 0.1381, 0.659], ["Ge", "4a", 0, 0.347, 0.1443]], "relaxed_in": "r²SCAN", "starting_structure": "a calculated one from the Alexandria database"}, "values": {"sites": {"Au1": {"isomer_shift_mm_per_s": null, "quadrupole_splitting_mm_per_s": -1.15, "Vzz_1e21_V_per_m2": -9.98, "asymmetry": 0.74, "Vzz_axis": "towards a neighbouring Ge"}, "Au2": {"isomer_shift_mm_per_s": null, "quadrupole_splitting_mm_per_s": 0.97, "Vzz_1e21_V_per_m2": 8.46, "asymmetry": 0.72, "Vzz_axis": "at 63° to its shortest bond (to Ge)"}}}, "ground_state": {"method": "r²SCAN", "program": "dft", "energy_above_hull_meV_per_atom": 76, "magnetic_order": "none"}, "notes_on_the_results": {"notes": ["The parameters are for atoms at rest. Velocities are for the γ ray of 77.3 keV. The splitting has the sign of eQVzz, for the ground level's tabulated quadrupole moment Q of +547 mb (Stone, IAEA, INDC(NDS)-0833, 2021). A site's number counts its element's sites in the structure's order.", "At Au1 the isomer shift comes out as +3.00 mm/s.", "At Au2 the isomer shift comes out as +2.94 mm/s.", "By Löwdin's projections in the DFT code, Au1's d orbitals hold 9.61 electrons, and dxy + dx²−y² − (dxz + dyz)/2 − dz² is 0.00, with z along the axis of Vzz; Au2's d orbitals hold 9.59 electrons, and dxy + dx²−y² − (dxz + dyz)/2 − dz² is −0.01, with z along the axis of Vzz. These counts move charge from anions to cations, so they compare only between sites with like neighbours, and to about 0.03 electron. A positive imbalance makes Vzz more positive, but uneven p orbitals, which aren't counted, often outweigh it.", "The isomer shift is against a source in Pt, from the density at the nucleus by a straight line that is fitted to the measured shifts of 12 sites. It misses those by nearly a fifth of their range, so the shift isn't given as a value.", "The remaining notes are on the crystal's structure and ground state.", "Started from a learned potential's guess instead, DFT relaxes the crystal into another form, with space group Cmcm and 21.88 Å³ per atom, which is 28 meV per atom lower, and which the energy above the hull doesn't count."]}, "run_times": {"this_property": ["r²SCAN single point with electric field gradients (12 atoms, 720 k-points): 3.4 min on 4 vCPUs (Intel Xeon).", "r²SCAN single point with electric field gradients on a coarser k-mesh as a check (12 atoms, 336 k-points): 31 s on 4 vCPUs (Intel Xeon).", "r²SCAN single point (12 atoms, 336 k-points): 18 s on 16 vCPUs (AMD EPYC).", "Together these used 20 vCPU-minutes."]}}